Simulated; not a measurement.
{"formula": "Sc2TaNbC4", "space_group": "P2/m", "property": "electric field gradients and quadrupole couplings", "method": {"name": "r²SCAN", "program": "dft", "known_error": "In our tests on 74 crystals, 83 quadrupole couplings of various elements lay typically 10% from the measured ones, and within 25% four times in five, though small ones can be far off."}, "notes": ["The gradients are for atoms at rest. Vzz is the tensor's principal value of largest size. A coupling is the size of eQVzz/h, for the isotope's tabulated quadrupole moment Q (Stone, IAEA, INDC(NDS)-0833, 2021). A site's number counts its element's sites in the structure's order.", "Spin–orbit coupling is left out, which can move the gradients at and beside Ta. In our tests it moved some heavy elements' by next to nothing, and Bi's in Bi₂Se₃ by over half."], "caution": "Some of these results are doubtful; see the notes after them.", "values": {"sites": {"Sc1": {"Vzz_1e21_V_per_m2": 0.42, "asymmetry": 0.23, "isotope": "45Sc", "quadrupole_coupling_size_MHz": 2.21, "highest_NQR_line_MHz": 0.471}, "Sc2": {"Vzz_1e21_V_per_m2": 0.41, "asymmetry": 0.07, "isotope": "45Sc", "quadrupole_coupling_size_MHz": 2.19, "highest_NQR_line_MHz": 0.468}, "Ta": {"Vzz_1e21_V_per_m2": -7.73, "asymmetry": 0.12, "isotope": "181Ta", "quadrupole_coupling_size_MHz": 592, "highest_NQR_line_MHz": 127}, "Nb": {"Vzz_1e21_V_per_m2": -3.22, "asymmetry": 0.04, "Vzz_axis": "at 55° to its shortest bond (to C)", "isotope": "93Nb", "quadrupole_coupling_size_MHz": 24.9, "highest_NQR_line_MHz": 4.15}, "C1": {"Vzz_1e21_V_per_m2": 0.11, "asymmetry": 0.43}, "C2": {"Vzz_1e21_V_per_m2": -0.11, "asymmetry": 0.39}}}, "structure": {"cell": {"a": 5.539, "b": 3.198, "c": 5.613, "beta": 109.24}, "sites": [["Sc", "1a", 0, 0, 0], ["Sc", "1e", 0.5, 0.5, 0], ["Ta", "1f", 0, 0.5, 0.5], ["Nb", "1g", 0.5, 0, 0.5], ["C", "2m", 0.2436, 0, 0.7343], ["C", "2n", 0.2538, 0.5, 0.2649]], "relaxed_in": "r²SCAN", "starting_structure": "a calculated one from the Alexandria database"}, "ground_state": {"method": "r²SCAN", "program": "dft", "energy_above_hull_meV_per_atom": 1, "magnetic_order": "none"}, "notes_on_the_results": {"notes": ["By Löwdin's projections, Nb's d orbitals hold 3.79 electrons, and dxy + dx²−y² − (dxz + dyz)/2 − dz² is −0.03, with z along the axis of Vzz. These counts move charge from anions to cations, so they compare only between sites with like neighbours, and to about 0.03 electron. A positive imbalance makes Vzz more positive, but uneven p orbitals, which aren't counted, often outweigh it.", "At Sc1, Sc2, Ta, C1 and C2, a coarser mesh of k-points may change the gradient by up to a quarter, or by 0.04 × 10²¹ V/m² where it is small."]}, "run_times": {"this_property": ["r²SCAN single point with electric field gradients, 2 runs (8 atoms): 12 s (1,920 k-points) and 22 s (4,368 k-points) on 16 vCPUs (AMD EPYC).", "r²SCAN single point (8 atoms, 972 k-points): 9 s on 16 vCPUs (AMD EPYC).", "Together these used 11 vCPU-minutes."]}}